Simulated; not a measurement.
{"material": "amorphous Ta₀.₆Si₀.₄O₂.₃ on GaN", "family": "amorphous insulators on GaN and silicon carbide", "design": {"channel": "GaN", "host": "Ta", "guest": "Si", "share": 0.4, "nitrogen": 0}, "what": "one periodic stack of amorphous Ta₀.₆Si₀.₄O₂.₃ and GaN(0001), with two interfaces", "formula": "Ga120Ta20H18N120O85Si13", "method": "Quenched from the melt with the learned potential PET-MAD, and partly relaxed in r²SCAN with the channel's inner planes held. The barriers use this stack's line-up, HSE06 edges for the channel, and dielectric-dependent PBE0 edges for the vibrating glass. The channel is two mirrored halves, whose backs are capped with hydrogen and face each other across a gap.", "check_against_measurements": {"summary": "Barriers for holes were compared with 18 photoemission values from three groups, mostly of simple oxides on GaN. A change of insulator within one group's values was 0.63 eV off, against 1.03 eV for predicting no change, but among the metal oxides alone it was hardly better than predicting no change. Barriers for electrons failed the same check (1.6 eV off, no better than no change), and oxynitrides, the interface's own dipole and the other properties are unchecked.", "properties": {"barrier for holes": {"bar": "missed, with an error in a change of 0.63 eV, where 0.5 was allowed and predicting no change gives 1.03", "least_change_taken_as_resolved": "0.65 eV"}}, "failed": {"barrier for electrons": "an error in a change of 1.63 eV, against a bar of 0.50 and 1.60 for predicting no change"}}, "known_limit": "Against 12 measured cases on GaN and SiC, ten of this method's conduction edges were within about 0.8 eV, as often high as low. MgO's was about 3 eV too low, and that of an oxide of Al and Ti 1.5 eV too high. So a change in the barrier for electrons between insulators was no better than predicting none.", "caveats": ["By our own rule, a cell is partly crystallised if its cations' strongest Bragg peak is over half a perfect crystal's. Glassy ones have 0.15 to 0.4 of it, and some lie between.", "The hybrid's gaps of these glasses can miss those of real films by about 2 eV either way. Silica's is 9.9 eV against a measured 8.9 (Afanas'ev and Stesmans, 2000), and MgO's barriers on GaN are 2.3 eV for holes and 0.1 for electrons, against a measured 1.2 and 2.8 (Supardan and colleagues, 2019)."], "against_photoemission": "This very pair wasn't compared. In the check's Ta₂O₅ on GaN, the insulator's conduction edge over the channel's valence edge is 0.78 eV above one group's measured value, and the barrier for holes is 0.44 eV above one group's measured value. This design may miss by another amount.", "quench_ps": 13.8, "partly_crystallised": false, "strongest_bragg_peak_of_the_cations": 0.255, "barriers_ev": {"electrons": 1.276, "holes": 1.95}, "r2scan_gap_at_one_k_point_ev": 2.387, "largest_force_left_ev_angstrom": 0.08, "structure_from_learned_potential": {"lattice_angstrom": [[9.567, 5.524, 0.0], [-9.567, 5.524, 0.0], [0.0, 0.0, 46.161]], "sites_fractional": [["Ga", 0.0044, 0.5082, 0.6115], ["Ga", 0.1714, 0.839, 0.6078], ["Ga", 0.0055, 0.0105, 0.6095], ["Ga", 0.1752, 0.3431, 0.6076], ["Ga", 0.3426, 0.6722, 0.608], ["Ga", 0.3414, 0.1781, 0.6096], ["Ga", 0.4967, 0.4912, 0.606], ["Ga", 0.6705, 0.8372, 0.6072], ["Ga", 0.5031, 0.0017, 0.6065], ["Ga", 0.6721, 0.3321, 0.6057], ["Ga", 0.8392, 0.6714, 0.6101], ["Ga", 0.8358, 0.1699, 0.6057], ["N", 0.1725, 0.6705, 0.5953], ["N", 0.3364, 0.0035, 0.5938], ["N", 0.1727, 0.1744, 0.5947], ["N", 0.3366, 0.5047, 0.5928], ["N", 0.5045, 0.8368, 0.5929], ["N", 0.5083, 0.3317, 0.5918], ["N", 0.6683, 0.6643, 0.5956], ["N", 0.8376, 0.003, 0.5938], ["N", 0.6704, 0.1646, 0.5921], ["N", 0.8385, 0.5045, 0.5949], ["N", 0.0045, 0.8423, 0.5952], ["N", 0.004, 0.3411, 0.595], ["Ga", 0.1673, 0.6668, 0.5525], ["Ga", 0.3335, 0.0005, 0.5519], ["Ga", 0.1678, 0.1675, 0.5523], ["Ga", 0.3333, 0.5006, 0.5511], ["Ga", 0.5003, 0.8336, 0.5513], ["Ga", 0.5004, 0.3321, 0.5507], ["Ga", 0.6673, 0.6659, 0.5524], ["Ga", 0.8341, 0.0002, 0.5516], ["Ga", 0.6666, 0.1659, 0.5507], ["Ga", 0.8347, 0.5011, 0.5524], ["Ga", 0.0008, 0.835, 0.5524], ["Ga", 0.001, 0.3356, 0.5522], ["N", 0.0, 0.5, 0.5377], ["N", 0.1667, 0.8333, 0.5377], ["N", 0.0, 0.0, 0.5377], ["N", 0.1667, 0.3333, 0.5377], ["N", 0.3333, 0.6667, 0.5377], ["N", 0.3333, 0.1667, 0.5377], ["N", 0.5, 0.5, 0.5377], ["N", 0.6667, 0.8333, 0.5377], ["N", 0.5, 0.0, 0.5377], ["N", 0.6667, 0.3333, 0.5377], ["N", 0.8333, 0.6667, 0.5377], ["N", 0.8333, 0.1667, 0.5377], ["Ga", 0.0, 0.5, 0.4953], ["Ga", 0.1667, 0.8333, 0.4953], ["Ga", 0.0, 0.0, 0.4953], ["Ga", 0.1667, 0.3333, 0.4953], ["Ga", 0.3333, 0.6667, 0.4953], ["Ga", 0.3333, 0.1667, 0.4953], ["Ga", 0.5, 0.5, 0.4953], ["Ga", 0.6667, 0.8333, 0.4953], ["Ga", 0.5, 0.0, 0.4953], ["Ga", 0.6667, 0.3333, 0.4953], ["Ga", 0.8333, 0.6667, 0.4953], ["Ga", 0.8333, 0.1667, 0.4953], ["N", 0.1667, 0.6667, 0.4814], ["N", 0.3333, 1.0, 0.4814], ["N", 0.1667, 0.1667, 0.4814], ["N", 0.3333, 0.5, 0.4814], ["N", 0.5, 0.8333, 0.4814], ["N", 0.5, 0.3333, 0.4814], ["N", 0.6667, 0.6667, 0.4814], ["N", 0.8333, 1.0, 0.4814], ["N", 0.6667, 0.1667, 0.4814], ["N", 0.8333, 0.5, 0.4814], ["N", 0.0, 0.8333, 0.4814], ["N", 1.0, 0.3333, 0.4814], ["Ga", 0.1667, 0.6667, 0.439], ["Ga", 0.3333, 1.0, 0.439], ["Ga", 0.1667, 0.1667, 0.439], ["Ga", 0.3333, 0.5, 0.439], ["Ga", 0.5, 0.8333, 0.439], ["Ga", 0.5, 0.3333, 0.439], ["Ga", 0.6667, 0.6667, 0.439], ["Ga", 0.8333, 1.0, 0.439], ["Ga", 0.6667, 0.1667, 0.439], ["Ga", 0.8333, 0.5, 0.439], ["Ga", 0.0, 0.8333, 0.439], ["Ga", 1.0, 0.3333, 0.439], ["N", 0.0, 0.5, 0.4252], ["N", 0.1667, 0.8333, 0.4252], ["N", 0.0, 0.0, 0.4252], ["N", 0.1667, 0.3333, 0.4252], ["N", 0.3333, 0.6667, 0.4252], ["N", 0.3333, 0.1667, 0.4252], ["N", 0.5, 0.5, 0.4252], ["N", 0.6667, 0.8333, 0.4252], ["N", 0.5, 0.0, 0.4252], ["N", 0.6667, 0.3333, 0.4252], ["N", 0.8333, 0.6667, 0.4252], ["N", 0.8333, 0.1667, 0.4252], ["Ga", 0.0, 0.5, 0.3828], ["Ga", 0.1667, 0.8333, 0.3828], ["Ga", 0.0, 0.0, 0.3828], ["Ga", 0.1667, 0.3333, 0.3828], ["Ga", 0.3333, 0.6667, 0.3828], ["Ga", 0.3333, 0.1667, 0.3828], ["Ga", 0.5, 0.5, 0.3828], ["Ga", 0.6667, 0.8333, 0.3828], ["Ga", 0.5, 0.0, 0.3828], ["Ga", 0.6667, 0.3333, 0.3828], ["Ga", 0.8333, 0.6667, 0.3828], ["Ga", 0.8333, 0.1667, 0.3828], ["N", 0.1667, 0.6667, 0.3689], ["N", 0.3333, 1.0, 0.3689], ["N", 0.1667, 0.1667, 0.3689], ["N", 0.3333, 0.5, 0.3689], ["N", 0.5, 0.8333, 0.3689], ["N", 0.5, 0.3333, 0.3689], ["N", 0.6667, 0.6667, 0.3689], ["N", 0.8333, 1.0, 0.3689], ["N", 0.6667, 0.1667, 0.3689], ["N", 0.8333, 0.5, 0.3689], ["N", 0.0, 0.8333, 0.3689], ["N", 1.0, 0.3333, 0.3689], ["H", 0.3333, 1.0, 0.3468], ["H", 0.1667, 0.1667, 0.3468], ["H", 0.3333, 0.5, 0.3468], ["H", 0.5, 0.8333, 0.3468], ["H", 0.6667, 0.6667, 0.3468], ["H", 0.6667, 0.1667, 0.3468], ["H", 0.8333, 0.5, 0.3468], ["H", 0.0, 0.8333, 0.3468], ["H", 1.0, 0.3333, 0.3468], ["Ga", 0.998, 0.499, 0.0025], ["Ga", 0.1617, 0.8374, 0.9985], ["Ga", 0.9932, 0.9978, 0.001], ["Ga", 0.1618, 0.3329, 0.9993], ["Ga", 0.3273, 0.6645, 0.9984], ["Ga", 0.3315, 0.1659, 0.0002], ["Ga", 0.4968, 0.4973, 0.9989], ["Ga", 0.6625, 0.8293, 1.0], ["Ga", 0.4952, 0.9973, 0.0004], ["Ga", 0.6635, 0.3314, 0.0032], ["Ga", 0.8355, 0.6693, 0.0021], ["Ga", 0.8256, 0.162, 0.9999], ["N", 0.1633, 0.6702, 0.0135], ["N", 0.3297, 0.9992, 0.0137], ["N", 0.1634, 0.1665, 0.0128], ["N", 0.3318, 0.4993, 0.0131], ["N", 0.4947, 0.8288, 0.0132], ["N", 0.4974, 0.3335, 0.0145], ["N", 0.6647, 0.6626, 0.0137], ["N", 0.8258, 0.9969, 0.0144], ["N", 0.6613, 0.1645, 0.0149], ["N", 0.8317, 0.5, 0.0147], ["N", 0.9973, 0.8342, 0.0154], ["N", 0.9931, 0.3291, 0.0143], ["Ga", 0.1671, 0.6683, 0.0559], ["Ga", 0.3328, 0.9998, 0.0559], ["Ga", 0.1664, 0.1669, 0.0557], ["Ga", 0.3335, 0.5002, 0.0555], ["Ga", 0.4991, 0.8323, 0.0557], ["Ga", 0.4994, 0.3338, 0.0565], ["Ga", 0.6661, 0.6659, 0.0561], ["Ga", 0.8321, 0.9994, 0.0563], ["Ga", 0.6662, 0.1658, 0.0566], ["Ga", 0.8336, 0.5003, 0.057], ["Ga", 0.0005, 0.8337, 0.0567], ["Ga", 0.9991, 0.3321, 0.0563], ["N", 0.0, 0.5, 0.0701], ["N", 0.1667, 0.8333, 0.0701], ["N", 0.0, 0.0, 0.0701], ["N", 0.1667, 0.3333, 0.0701], ["N", 0.3333, 0.6667, 0.0701], ["N", 0.3333, 0.1667, 0.0701], ["N", 0.5, 0.5, 0.0701], ["N", 0.6667, 0.8333, 0.0701], ["N", 0.5, 0.0, 0.0701], ["N", 0.6667, 0.3333, 0.0701], ["N", 0.8333, 0.6667, 0.0701], ["N", 0.8333, 0.1667, 0.0701], ["Ga", 0.0, 0.5, 0.1125], ["Ga", 0.1667, 0.8333, 0.1125], ["Ga", 0.0, 0.0, 0.1125], ["Ga", 0.1667, 0.3333, 0.1125], ["Ga", 0.3333, 0.6667, 0.1125], ["Ga", 0.3333, 0.1667, 0.1125], ["Ga", 0.5, 0.5, 0.1125], ["Ga", 0.6667, 0.8333, 0.1125], ["Ga", 0.5, 0.0, 0.1125], ["Ga", 0.6667, 0.3333, 0.1125], ["Ga", 0.8333, 0.6667, 0.1125], ["Ga", 0.8333, 0.1667, 0.1125], ["N", 0.1667, 0.6667, 0.1264], ["N", 0.3333, 1.0, 0.1264], ["N", 0.1667, 0.1667, 0.1264], ["N", 0.3333, 0.5, 0.1264], ["N", 0.5, 0.8333, 0.1264], ["N", 0.5, 0.3333, 0.1264], ["N", 0.6667, 0.6667, 0.1264], ["N", 0.8333, 1.0, 0.1264], ["N", 0.6667, 0.1667, 0.1264], ["N", 0.8333, 0.5, 0.1264], ["N", 0.0, 0.8333, 0.1264], ["N", 1.0, 0.3333, 0.1264], ["Ga", 0.1667, 0.6667, 0.1688], ["Ga", 0.3333, 1.0, 0.1688], ["Ga", 0.1667, 0.1667, 0.1688], ["Ga", 0.3333, 0.5, 0.1688], ["Ga", 0.5, 0.8333, 0.1688], ["Ga", 0.5, 0.3333, 0.1688], ["Ga", 0.6667, 0.6667, 0.1688], ["Ga", 0.8333, 1.0, 0.1688], ["Ga", 0.6667, 0.1667, 0.1688], ["Ga", 0.8333, 0.5, 0.1688], ["Ga", 0.0, 0.8333, 0.1688], ["Ga", 1.0, 0.3333, 0.1688], ["N", 0.0, 0.5, 0.1827], ["N", 0.1667, 0.8333, 0.1827], ["N", 0.0, 0.0, 0.1827], ["N", 0.1667, 0.3333, 0.1827], ["N", 0.3333, 0.6667, 0.1827], ["N", 0.3333, 0.1667, 0.1827], ["N", 0.5, 0.5, 0.1827], ["N", 0.6667, 0.8333, 0.1827], ["N", 0.5, 0.0, 0.1827], ["N", 0.6667, 0.3333, 0.1827], ["N", 0.8333, 0.6667, 0.1827], ["N", 0.8333, 0.1667, 0.1827], ["Ga", 0.0, 0.5, 0.2251], ["Ga", 0.1667, 0.8333, 0.2251], ["Ga", 0.0, 0.0, 0.2251], ["Ga", 0.1667, 0.3333, 0.2251], ["Ga", 0.3333, 0.6667, 0.2251], ["Ga", 0.3333, 0.1667, 0.2251], ["Ga", 0.5, 0.5, 0.2251], ["Ga", 0.6667, 0.8333, 0.2251], ["Ga", 0.5, 0.0, 0.2251], ["Ga", 0.6667, 0.3333, 0.2251], ["Ga", 0.8333, 0.6667, 0.2251], ["Ga", 0.8333, 0.1667, 0.2251], ["N", 0.1667, 0.6667, 0.2389], ["N", 0.3333, 1.0, 0.2389], ["N", 0.1667, 0.1667, 0.2389], ["N", 0.3333, 0.5, 0.2389], ["N", 0.5, 0.8333, 0.2389], ["N", 0.5, 0.3333, 0.2389], ["N", 0.6667, 0.6667, 0.2389], ["N", 0.8333, 1.0, 0.2389], ["N", 0.6667, 0.1667, 0.2389], ["N", 0.8333, 0.5, 0.2389], ["N", 0.0, 0.8333, 0.2389], ["N", 1.0, 0.3333, 0.2389], ["H", 0.3333, 1.0, 0.261], ["H", 0.1667, 0.1667, 0.261], ["H", 0.3333, 0.5, 0.261], ["H", 0.5, 0.8333, 0.261], ["H", 0.6667, 0.6667, 0.261], ["H", 0.6667, 0.1667, 0.261], ["H", 0.8333, 0.5, 0.261], ["H", 0.0, 0.8333, 0.261], ["H", 1.0, 0.3333, 0.261], ["Si", 0.9087, 0.1834, 0.7701], ["O", 0.7483, 0.7051, 0.7613], ["O", 0.677, 0.8216, 0.8055], ["O", 0.5342, 0.827, 0.7445], ["O", 0.5601, 0.1915, 0.9201], ["O", 0.2429, 0.7312, 0.7495], ["Si", 0.4479, 0.4163, 0.6695], ["Si", 0.051, 0.102, 0.8795], ["Ta", 0.4602, 0.8123, 0.8189], ["O", 0.9229, 0.3614, 0.8518], ["O", 0.5128, 0.9822, 0.797], ["O", 0.3275, 0.0213, 0.8774], ["O", 0.3203, 0.1057, 0.6465], ["O", 0.2843, 0.009, 0.802], ["O", 0.5577, 0.5811, 0.6643], ["O", 0.606, 0.9345, 0.9086], ["Ta", 0.2259, 0.8842, 0.7321], ["O", 0.3422, 0.778, 0.8928], ["O", 0.7408, 0.5577, 0.7068], ["O", 0.1246, 0.4814, 0.9135], ["O", 0.1676, 0.8211, 0.6501], ["O", 0.0128, 0.5473, 0.6511], ["O", 0.1286, 0.3484, 0.6485], ["O", 0.368, 0.2007, 0.9612], ["O", 0.8933, 0.4843, 0.9055], ["O", 0.1884, 0.1476, 0.86], ["O", 0.3485, 0.3325, 0.7763], ["O", 0.076, 0.2839, 0.7689], ["Ta", 0.4949, 0.3087, 0.9333], ["O", 0.6642, 0.8401, 0.6466], ["O", 0.8127, 0.443, 0.8091], ["Ta", 0.0922, 0.8737, 0.8082], ["O", 0.2786, 0.6352, 0.9599], ["O", 0.6846, 0.3513, 0.9622], ["O", 0.5033, 0.1027, 0.694], ["Ta", 0.6458, 0.0848, 0.9337], ["Ta", 0.0052, 0.8752, 0.9351], ["O", 0.2135, 0.544, 0.6982], ["Si", 0.1796, 0.3982, 0.6843], ["O", 0.5231, 0.3459, 0.6862], ["Ta", 0.632, 0.6614, 0.932], ["O", 0.9125, 0.0026, 0.8585], ["O", 0.3148, 0.8115, 0.836], ["Si", 0.5316, 0.7143, 0.6621], ["O", 0.5129, 0.6703, 0.9042], ["Si", 0.3376, 0.1695, 0.8708], ["O", 0.8343, 0.0442, 0.7498], ["O", 0.0571, 0.6921, 0.8024], ["O", 0.3264, 0.4155, 0.8235], ["Si", 0.014, 0.6861, 0.6634], ["O", 0.1402, 0.3568, 0.961], ["O", 0.0544, 0.8397, 0.7518], ["Si", 0.7172, 0.7002, 0.795], ["Si", 0.4969, 0.7988, 0.89], ["Si", 0.4349, 0.0662, 0.7859], ["O", 0.8677, 0.6683, 0.9603], ["Ta", 0.8736, 0.7063, 0.729], ["O", 0.6646, 0.2818, 0.6435], ["Ta", 0.2051, 0.8153, 0.8757], ["O", 0.0996, 0.8716, 0.8469], ["O", 0.6364, 0.7763, 0.9613], ["O", 0.3212, 0.5363, 0.749], ["O", 0.8034, 0.2148, 0.9074], ["O", 0.8868, 0.6959, 0.6486], ["Si", 0.1466, 0.4947, 0.9478], ["Ta", 0.3389, 0.9881, 0.6714], ["Ta", 0.4507, 0.3616, 0.8107], ["O", 0.042, 0.2382, 0.8864], ["O", 0.8657, 0.7775, 0.8131], ["Ta", 0.8705, 0.9694, 0.8194], ["O", 0.5243, 0.7523, 0.6962], ["O", 0.5451, 0.8158, 0.856], ["O", 0.3847, 0.2711, 0.8999], ["O", 0.6131, 0.5407, 0.8059], ["O", 0.8607, 0.1205, 0.8035], ["Ta", 0.7026, 0.9109, 0.7226], ["O", 0.5376, 0.2366, 0.7912], ["O", 0.0073, 0.0659, 0.648], ["O", 0.6651, 0.4968, 0.9201], ["O", 0.7866, 0.1346, 0.9613], ["O", 0.4443, 0.2598, 0.8447], ["O", 0.033, 0.2528, 0.6934], ["O", 0.9578, 0.9679, 0.9626], ["O", 0.8449, 0.1805, 0.648], ["O", 0.3155, 0.3843, 0.6896], ["O", 0.0881, 0.7916, 0.9063], ["Ta", 0.2519, 0.4417, 0.7845], ["O", 0.0385, 0.0219, 0.8016], ["Ta", 0.9611, 0.3536, 0.8908], ["O", 0.7501, 0.322, 0.6974], ["O", 0.5041, 0.9986, 0.6471], ["Ta", 0.6674, 0.1636, 0.6718], ["O", 0.3175, 0.8284, 0.7008], ["O", 0.0618, 0.0241, 0.9078], ["O", 0.5121, 0.4887, 0.958], ["O", 0.8664, 0.5484, 0.7538], ["O", 0.2262, 0.0001, 0.7016], ["Si", 0.989, 0.1896, 0.6603], ["Ta", 0.3536, 0.6913, 0.7243], ["O", 0.3831, 0.6634, 0.6463], ["O", 0.7178, 0.0394, 0.6957], ["O", 0.0792, 0.6289, 0.859], ["Ta", 0.7465, 0.379, 0.7707], ["O", 0.9953, 0.4955, 0.9603], ["O", 0.0163, 0.7178, 0.6991], ["O", 0.3945, 0.3663, 0.6367], ["O", 0.8258, 0.269, 0.7633], ["O", 0.3809, 0.6454, 0.7995], ["O", 0.6105, 0.3429, 0.7409], ["O", 0.1394, 0.8743, 0.9608], ["O", 0.1124, 0.4711, 0.8058], ["Si", 0.6538, 0.3884, 0.7074], ["O", 0.3803, 0.0243, 0.7525], ["Ta", 0.0001, 0.5218, 0.8253], ["Ta", 0.8302, 0.5006, 0.9405], ["O", 0.5033, 0.9971, 0.9611], ["O", 0.8177, 0.8333, 0.713], ["O", 0.8125, 0.7758, 0.9179]]}, "structure_after_r2scan": {"lattice_angstrom": [[9.567, 5.524, 0.0], [-9.567, 5.524, 0.0], [0.0, 0.0, 46.161]], "sites_fractional": [["Ga", 0.0035, 0.5083, 0.6114], ["Ga", 0.17, 0.8383, 0.6075], ["Ga", 0.0044, 0.0105, 0.6094], ["Ga", 0.1749, 0.3431, 0.6076], ["Ga", 0.3415, 0.672, 0.6078], ["Ga", 0.3398, 0.1768, 0.6087], ["Ga", 0.4954, 0.4913, 0.6059], ["Ga", 0.6695, 0.837, 0.6072], ["Ga", 0.5023, 0.0015, 0.6065], ["Ga", 0.6713, 0.3325, 0.6057], ["Ga", 0.8381, 0.6716, 0.6099], ["Ga", 0.8348, 0.1696, 0.6058], ["N", 0.1715, 0.6704, 0.5952], ["N", 0.3355, 0.0027, 0.5937], ["N", 0.1717, 0.1744, 0.5946], ["N", 0.3356, 0.5048, 0.5926], ["N", 0.5038, 0.8371, 0.5928], ["N", 0.5072, 0.3318, 0.5919], ["N", 0.6671, 0.6644, 0.5957], ["N", 0.8366, 0.003, 0.5938], ["N", 0.6696, 0.1648, 0.5923], ["N", 0.8378, 0.5046, 0.5948], ["N", 0.0038, 0.8425, 0.5951], ["N", 0.0031, 0.3407, 0.5951], ["Ga", 0.1672, 0.6667, 0.5524], ["Ga", 0.3335, 0.0003, 0.5517], ["Ga", 0.1675, 0.1675, 0.5521], ["Ga", 0.3331, 0.5006, 0.551], ["Ga", 0.5002, 0.8338, 0.5513], ["Ga", 0.5005, 0.3322, 0.5507], ["Ga", 0.6672, 0.6661, 0.5523], ["Ga", 0.834, 0.0002, 0.5516], ["Ga", 0.6666, 0.1659, 0.5507], ["Ga", 0.8346, 0.5011, 0.5523], ["Ga", 0.0006, 0.8351, 0.5523], ["Ga", 0.0007, 0.3355, 0.5522], ["N", 0.0, 0.5, 0.5377], ["N", 0.1667, 0.8333, 0.5377], ["N", 0.0, 0.0, 0.5377], ["N", 0.1667, 0.3333, 0.5377], ["N", 0.3333, 0.6667, 0.5377], ["N", 0.3333, 0.1667, 0.5377], ["N", 0.5, 0.5, 0.5377], ["N", 0.6667, 0.8333, 0.5377], ["N", 0.5, 0.0, 0.5377], ["N", 0.6667, 0.3333, 0.5377], ["N", 0.8333, 0.6667, 0.5377], ["N", 0.8333, 0.1667, 0.5377], ["Ga", 0.0, 0.5, 0.4953], ["Ga", 0.1667, 0.8333, 0.4953], ["Ga", 0.0, 0.0, 0.4953], ["Ga", 0.1667, 0.3333, 0.4953], ["Ga", 0.3333, 0.6667, 0.4953], ["Ga", 0.3333, 0.1667, 0.4953], ["Ga", 0.5, 0.5, 0.4953], ["Ga", 0.6667, 0.8333, 0.4953], ["Ga", 0.5, 0.0, 0.4953], ["Ga", 0.6667, 0.3333, 0.4953], ["Ga", 0.8333, 0.6667, 0.4953], ["Ga", 0.8333, 0.1667, 0.4953], ["N", 0.1667, 0.6667, 0.4814], ["N", 0.3333, 1.0, 0.4814], ["N", 0.1667, 0.1667, 0.4814], ["N", 0.3333, 0.5, 0.4814], ["N", 0.5, 0.8333, 0.4814], ["N", 0.5, 0.3333, 0.4814], ["N", 0.6667, 0.6667, 0.4814], ["N", 0.8333, 1.0, 0.4814], ["N", 0.6667, 0.1667, 0.4814], ["N", 0.8333, 0.5, 0.4814], ["N", 0.0, 0.8333, 0.4814], ["N", 1.0, 0.3333, 0.4814], ["Ga", 0.1667, 0.6667, 0.439], ["Ga", 0.3333, 1.0, 0.439], ["Ga", 0.1667, 0.1667, 0.439], ["Ga", 0.3333, 0.5, 0.439], ["Ga", 0.5, 0.8333, 0.439], ["Ga", 0.5, 0.3333, 0.439], ["Ga", 0.6667, 0.6667, 0.439], ["Ga", 0.8333, 1.0, 0.439], ["Ga", 0.6667, 0.1667, 0.439], ["Ga", 0.8333, 0.5, 0.439], ["Ga", 0.0, 0.8333, 0.439], ["Ga", 1.0, 0.3333, 0.439], ["N", 0.0, 0.5, 0.4252], ["N", 0.1667, 0.8333, 0.4252], ["N", 0.0, 0.0, 0.4252], ["N", 0.1667, 0.3333, 0.4252], ["N", 0.3333, 0.6667, 0.4252], ["N", 0.3333, 0.1667, 0.4252], ["N", 0.5, 0.5, 0.4252], ["N", 0.6667, 0.8333, 0.4252], ["N", 0.5, 0.0, 0.4252], ["N", 0.6667, 0.3333, 0.4252], ["N", 0.8333, 0.6667, 0.4252], ["N", 0.8333, 0.1667, 0.4252], ["Ga", 0.0, 0.5, 0.3828], ["Ga", 0.1667, 0.8333, 0.3828], ["Ga", 0.0, 0.0, 0.3828], ["Ga", 0.1667, 0.3333, 0.3828], ["Ga", 0.3333, 0.6667, 0.3828], ["Ga", 0.3333, 0.1667, 0.3828], ["Ga", 0.5, 0.5, 0.3828], ["Ga", 0.6667, 0.8333, 0.3828], ["Ga", 0.5, 0.0, 0.3828], ["Ga", 0.6667, 0.3333, 0.3828], ["Ga", 0.8333, 0.6667, 0.3828], ["Ga", 0.8333, 0.1667, 0.3828], ["N", 0.1667, 0.6667, 0.3689], ["N", 0.3333, 1.0, 0.3689], ["N", 0.1667, 0.1667, 0.3689], ["N", 0.3333, 0.5, 0.3689], ["N", 0.5, 0.8333, 0.3689], ["N", 0.5, 0.3333, 0.3689], ["N", 0.6667, 0.6667, 0.3689], ["N", 0.8333, 1.0, 0.3689], ["N", 0.6667, 0.1667, 0.3689], ["N", 0.8333, 0.5, 0.3689], ["N", 0.0, 0.8333, 0.3689], ["N", 1.0, 0.3333, 0.3689], ["H", 0.3333, 1.0, 0.3468], ["H", 0.1667, 0.1667, 0.3468], ["H", 0.3333, 0.5, 0.3468], ["H", 0.5, 0.8333, 0.3468], ["H", 0.6667, 0.6667, 0.3468], ["H", 0.6667, 0.1667, 0.3468], ["H", 0.8333, 0.5, 0.3468], ["H", 0.0, 0.8333, 0.3468], ["H", 1.0, 0.3333, 0.3468], ["Ga", 0.998, 0.4975, 0.0018], ["Ga", 0.1615, 0.8348, 0.9987], ["Ga", 0.9935, 0.9954, 0.0011], ["Ga", 0.1626, 0.3318, 0.9993], ["Ga", 0.3278, 0.6633, 0.9988], ["Ga", 0.3309, 0.165, 0.0005], ["Ga", 0.4978, 0.4968, 0.9988], ["Ga", 0.6646, 0.8283, 0.9996], ["Ga", 0.4961, 0.9966, 0.0009], ["Ga", 0.6627, 0.3293, 0.0023], ["Ga", 0.8361, 0.6654, 0.0011], ["Ga", 0.8271, 0.1613, 0.0001], ["N", 0.1634, 0.6682, 0.0136], ["N", 0.3299, 0.998, 0.0137], ["N", 0.1628, 0.165, 0.0129], ["N", 0.3328, 0.4983, 0.0131], ["N", 0.4965, 0.828, 0.0129], ["N", 0.4976, 0.3327, 0.0144], ["N", 0.6662, 0.6616, 0.0134], ["N", 0.8268, 0.9958, 0.0143], ["N", 0.6623, 0.1634, 0.0148], ["N", 0.8315, 0.4968, 0.0144], ["N", 0.9967, 0.8311, 0.0153], ["N", 0.9943, 0.3286, 0.0142], ["Ga", 0.1668, 0.6678, 0.0559], ["Ga", 0.3326, 0.9995, 0.056], ["Ga", 0.1661, 0.1668, 0.0558], ["Ga", 0.3337, 0.5, 0.0556], ["Ga", 0.4994, 0.8322, 0.0557], ["Ga", 0.4996, 0.3338, 0.0564], ["Ga", 0.6665, 0.6658, 0.0559], ["Ga", 0.8322, 0.9993, 0.0563], ["Ga", 0.6664, 0.1661, 0.0566], ["Ga", 0.8334, 0.5, 0.0567], ["Ga", 0.0, 0.833, 0.0567], ["Ga", 0.9991, 0.3323, 0.0563], ["N", 0.0, 0.5, 0.0701], ["N", 0.1667, 0.8333, 0.0701], ["N", 0.0, 0.0, 0.0701], ["N", 0.1667, 0.3333, 0.0701], ["N", 0.3333, 0.6667, 0.0701], ["N", 0.3333, 0.1667, 0.0701], ["N", 0.5, 0.5, 0.0701], ["N", 0.6667, 0.8333, 0.0701], ["N", 0.5, 0.0, 0.0701], ["N", 0.6667, 0.3333, 0.0701], ["N", 0.8333, 0.6667, 0.0701], ["N", 0.8333, 0.1667, 0.0701], ["Ga", 0.0, 0.5, 0.1125], ["Ga", 0.1667, 0.8333, 0.1125], ["Ga", 0.0, 0.0, 0.1125], ["Ga", 0.1667, 0.3333, 0.1125], ["Ga", 0.3333, 0.6667, 0.1125], ["Ga", 0.3333, 0.1667, 0.1125], ["Ga", 0.5, 0.5, 0.1125], ["Ga", 0.6667, 0.8333, 0.1125], ["Ga", 0.5, 0.0, 0.1125], ["Ga", 0.6667, 0.3333, 0.1125], ["Ga", 0.8333, 0.6667, 0.1125], ["Ga", 0.8333, 0.1667, 0.1125], ["N", 0.1667, 0.6667, 0.1264], ["N", 0.3333, 1.0, 0.1264], ["N", 0.1667, 0.1667, 0.1264], ["N", 0.3333, 0.5, 0.1264], ["N", 0.5, 0.8333, 0.1264], ["N", 0.5, 0.3333, 0.1264], ["N", 0.6667, 0.6667, 0.1264], ["N", 0.8333, 1.0, 0.1264], ["N", 0.6667, 0.1667, 0.1264], ["N", 0.8333, 0.5, 0.1264], ["N", 0.0, 0.8333, 0.1264], ["N", 1.0, 0.3333, 0.1264], ["Ga", 0.1667, 0.6667, 0.1688], ["Ga", 0.3333, 1.0, 0.1688], ["Ga", 0.1667, 0.1667, 0.1688], ["Ga", 0.3333, 0.5, 0.1688], ["Ga", 0.5, 0.8333, 0.1688], ["Ga", 0.5, 0.3333, 0.1688], ["Ga", 0.6667, 0.6667, 0.1688], ["Ga", 0.8333, 1.0, 0.1688], ["Ga", 0.6667, 0.1667, 0.1688], ["Ga", 0.8333, 0.5, 0.1688], ["Ga", 0.0, 0.8333, 0.1688], ["Ga", 1.0, 0.3333, 0.1688], ["N", 0.0, 0.5, 0.1827], ["N", 0.1667, 0.8333, 0.1827], ["N", 0.0, 0.0, 0.1827], ["N", 0.1667, 0.3333, 0.1827], ["N", 0.3333, 0.6667, 0.1827], ["N", 0.3333, 0.1667, 0.1827], ["N", 0.5, 0.5, 0.1827], ["N", 0.6667, 0.8333, 0.1827], ["N", 0.5, 0.0, 0.1827], ["N", 0.6667, 0.3333, 0.1827], ["N", 0.8333, 0.6667, 0.1827], ["N", 0.8333, 0.1667, 0.1827], ["Ga", 0.0, 0.5, 0.2251], ["Ga", 0.1667, 0.8333, 0.2251], ["Ga", 0.0, 0.0, 0.2251], ["Ga", 0.1667, 0.3333, 0.2251], ["Ga", 0.3333, 0.6667, 0.2251], ["Ga", 0.3333, 0.1667, 0.2251], ["Ga", 0.5, 0.5, 0.2251], ["Ga", 0.6667, 0.8333, 0.2251], ["Ga", 0.5, 0.0, 0.2251], ["Ga", 0.6667, 0.3333, 0.2251], ["Ga", 0.8333, 0.6667, 0.2251], ["Ga", 0.8333, 0.1667, 0.2251], ["N", 0.1667, 0.6667, 0.2389], ["N", 0.3333, 1.0, 0.2389], ["N", 0.1667, 0.1667, 0.2389], ["N", 0.3333, 0.5, 0.2389], ["N", 0.5, 0.8333, 0.2389], ["N", 0.5, 0.3333, 0.2389], ["N", 0.6667, 0.6667, 0.2389], ["N", 0.8333, 1.0, 0.2389], ["N", 0.6667, 0.1667, 0.2389], ["N", 0.8333, 0.5, 0.2389], ["N", 0.0, 0.8333, 0.2389], ["N", 1.0, 0.3333, 0.2389], ["H", 0.3333, 1.0, 0.261], ["H", 0.1667, 0.1667, 0.261], ["H", 0.3333, 0.5, 0.261], ["H", 0.5, 0.8333, 0.261], ["H", 0.6667, 0.6667, 0.261], ["H", 0.6667, 0.1667, 0.261], ["H", 0.8333, 0.5, 0.261], ["H", 0.0, 0.8333, 0.261], ["H", 1.0, 0.3333, 0.261], ["Si", 0.8959, 0.1865, 0.771], ["O", 0.7389, 0.7259, 0.7583], ["O", 0.6657, 0.8212, 0.805], ["O", 0.5259, 0.8268, 0.7446], ["O", 0.5379, 0.1802, 0.9184], ["O", 0.2354, 0.7362, 0.7489], ["Si", 0.4455, 0.4207, 0.6696], ["Si", 0.0271, 0.1002, 0.8825], ["Ta", 0.4623, 0.8244, 0.8175], ["O", 0.9227, 0.3757, 0.8549], ["O", 0.5094, 0.9906, 0.7948], ["O", 0.3177, 0.0395, 0.8758], ["O", 0.3208, 0.1101, 0.646], ["O", 0.2775, 0.0141, 0.8007], ["O", 0.5566, 0.5854, 0.6651], ["O", 0.6259, 0.9667, 0.9067], ["Ta", 0.2192, 0.8889, 0.7316], ["O", 0.3592, 0.8054, 0.8925], ["O", 0.7378, 0.5601, 0.7067], ["O", 0.1366, 0.486, 0.9131], ["O", 0.1653, 0.8233, 0.6498], ["O", 0.01, 0.5494, 0.6509], ["O", 0.1259, 0.351, 0.6485], ["O", 0.3584, 0.1974, 0.9614], ["O", 0.9272, 0.5352, 0.9044], ["O", 0.1706, 0.1715, 0.8638], ["O", 0.3284, 0.3273, 0.7768], ["O", 0.0633, 0.2862, 0.7697], ["Ta", 0.4872, 0.3047, 0.9337], ["O", 0.661, 0.8428, 0.6465], ["O", 0.8079, 0.4486, 0.8109], ["Ta", 0.0853, 0.88, 0.8074], ["O", 0.2838, 0.6355, 0.96], ["O", 0.67, 0.3338, 0.9616], ["O", 0.4987, 0.1063, 0.6938], ["Ta", 0.6447, 0.0987, 0.9352], ["Ta", 0.004, 0.8672, 0.9351], ["O", 0.2095, 0.5473, 0.6979], ["Si", 0.1762, 0.4011, 0.6842], ["O", 0.5199, 0.3492, 0.6864], ["Ta", 0.6319, 0.6603, 0.9314], ["O", 0.8991, 0.9982, 0.8596], ["O", 0.3246, 0.8338, 0.8361], ["Si", 0.5289, 0.7171, 0.6622], ["O", 0.5273, 0.695, 0.9036], ["Si", 0.3213, 0.1859, 0.8715], ["O", 0.824, 0.0484, 0.7504], ["O", 0.0518, 0.6975, 0.8024], ["O", 0.3291, 0.4365, 0.8224], ["Si", 0.0116, 0.6886, 0.6631], ["O", 0.1458, 0.357, 0.9608], ["O", 0.0478, 0.8449, 0.7511], ["Si", 0.71, 0.7069, 0.7923], ["Si", 0.5137, 0.825, 0.8891], ["Si", 0.4282, 0.0724, 0.7847], ["O", 0.8628, 0.6492, 0.9602], ["Ta", 0.8692, 0.7133, 0.7277], ["O", 0.6623, 0.284, 0.6437], ["Ta", 0.2173, 0.8352, 0.8745], ["O", 0.0969, 0.8797, 0.8459], ["O", 0.6438, 0.7774, 0.9606], ["O", 0.3104, 0.5383, 0.7492], ["O", 0.8045, 0.2923, 0.9188], ["O", 0.8842, 0.6983, 0.6484], ["Si", 0.1507, 0.4954, 0.9483], ["Ta", 0.3359, 0.991, 0.6709], ["Ta", 0.442, 0.3685, 0.8095], ["O", 0.9848, 0.2147, 0.8923], ["O", 0.8584, 0.7819, 0.8105], ["Ta", 0.8592, 0.9699, 0.8202], ["O", 0.5195, 0.7553, 0.6962], ["O", 0.5557, 0.8377, 0.8548], ["O", 0.3784, 0.2844, 0.9006], ["O", 0.6103, 0.5424, 0.8009], ["O", 0.8482, 0.1204, 0.8042], ["Ta", 0.6972, 0.9102, 0.723], ["O", 0.5289, 0.2423, 0.7913], ["O", 0.0059, 0.0692, 0.6477], ["O", 0.6631, 0.4873, 0.9192], ["O", 0.7866, 0.1299, 0.9614], ["O", 0.4238, 0.2701, 0.8444], ["O", 0.0304, 0.255, 0.6934], ["O", 0.955, 0.957, 0.963], ["O", 0.8415, 0.1806, 0.6482], ["O", 0.3124, 0.388, 0.6896], ["O", 0.1027, 0.8116, 0.9052], ["Ta", 0.2402, 0.4462, 0.7843], ["O", 0.0303, 0.0284, 0.8035], ["Ta", 0.9624, 0.3749, 0.8937], ["O", 0.7455, 0.3232, 0.6977], ["O", 0.5021, 0.0001, 0.6473], ["Ta", 0.664, 0.1653, 0.672], ["O", 0.3135, 0.8322, 0.7006], ["O", 0.0497, 0.0207, 0.909], ["O", 0.5132, 0.4898, 0.9576], ["O", 0.8517, 0.5603, 0.7559], ["O", 0.2207, 0.0025, 0.7006], ["Si", 0.9869, 0.1918, 0.6603], ["Ta", 0.3479, 0.6966, 0.724], ["O", 0.3807, 0.6649, 0.6462], ["O", 0.7115, 0.0393, 0.6965], ["O", 0.0916, 0.6457, 0.8584], ["Ta", 0.7375, 0.3875, 0.7725], ["O", 0.999, 0.4919, 0.96], ["O", 0.013, 0.721, 0.6989], ["O", 0.393, 0.3715, 0.6369], ["O", 0.8174, 0.2773, 0.7648], ["O", 0.3687, 0.6562, 0.799], ["O", 0.6063, 0.3463, 0.7411], ["O", 0.1366, 0.8628, 0.9607], ["O", 0.1016, 0.4732, 0.8064], ["Si", 0.6499, 0.3902, 0.7076], ["O", 0.375, 0.0319, 0.7512], ["Ta", 0.9977, 0.5325, 0.8262], ["Ta", 0.8253, 0.4858, 0.9375], ["O", 0.5029, 0.0004, 0.9612], ["O", 0.8173, 0.8404, 0.7107], ["O", 0.8137, 0.7648, 0.9177]]}, "definitions": "The barrier for holes is the channel's valence edge less the insulator's, and that for electrons is the insulator's conduction edge less the channel's. By our own rule, the glass's valence edge passes over one filled level for every 20 anions, which in oxides usually puts it 0.2 to 0.7 eV under the highest, and with nitrogen can put it further. Its conduction edge passes over up to as many empty levels that are spread over fewer than ten atoms.", "run_times": ["r²SCAN and HSE06 on the channel's crystal (4 atoms): 11 s on 16 vCPUs (Intel Xeon).", "melt, quench and vibrations of the glass with PET-MAD, 6 runs (99 atoms): 1,942 to 2,043 s each on 4 vCPUs (AMD EPYC).", "r²SCAN relaxation of the glass in the DFT code, 6 runs (99 atoms): 217 to 488 s each on 16 vCPUs (AMD EPYC, Intel Xeon).", "levels of the glass in the DFT code, once with HSE06 and twice with dielectric-dependent PBE0, 6 runs (99 atoms): 219 to 528 s each on 16 vCPUs (AMD EPYC, Intel Xeon).", "melt and quench of the insulator on the channel with PET-MAD, 10 runs (286 atoms): 1,138 to 2,515 s each on 16 vCPUs (AMD EPYC).", "r²SCAN relaxation of the stack in the DFT code, 10 runs (376 atoms): 406 to 1,459 s each on 16 vCPUs (AMD EPYC, Intel Xeon)."]}